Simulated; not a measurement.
{"formula": "HoSeF", "space_group": "Pnma", "property": "orbital make-up of the electronic states", "method": {"name": "r²SCAN, with Löwdin's projections of the states", "program": "our DFT code", "known_error": "In our tests on 61 crystals, our DFT code and VASP agreed within 0.05 eV on a centre and 1 point on a share nine times in ten, but another choice of orbitals often changes a share by 10 to 60% of itself, and typically moves a centre by 0.1 eV, or by 0.3 for an early metal's d and 0.7 for a metal's p."}, "notes": ["Our DFT code projects the states on free atoms' orbitals, made orthogonal by Löwdin's method, and our own script averages over energy, so counts and shares are approximate.", "A shell's centre is the mean energy of the middle 80% of its filled states, over all its element's atoms, and its marks are the means around their 10% and 90% points. Its count includes its share of the bonds, so a formally empty shell has one too.", "What a shell has below the lowest energy that is counted, as in the 2s bands of N, O and F, is left out, so its count can be short.", "Energies are from the valence-band top, and states are counted down to −12 eV. A shell may have gaps between its marks, so its centre is a mean and needn't be a level. Weight in a distant band can pull a mark far out, and the centre too.", "The shares of the highest filled and the lowest empty state are means over any states that are degenerate with them. Those within 0.3 eV can differ, since a flatter band nearby can outweigh that state.", "The rest of the states lies in shells that aren't named, such as most elements' outer s, or in no orbital, as between the atoms. Most metals' empty p shells aren't projected on, so their neighbours' counts and shares take in part of that weight.", "The d shell of Ho is wide enough to take in part of the neighbours' states, so its weight in the filled states can be too high.", "These states are calculated without spin–orbit coupling, which would split Se 4p.", "The remaining notes are on the crystal's structure and ground state.", "Ho is calculated as trivalent, with its 4f electrons held in the core, so their moment and levels are left out. Its PAW file is pslibrary's, regenerated with an added f projector that was set by agreement with VASP.", "The gap in r²SCAN is usually too narrow, but the 4f levels that are left out, above all Pr's and Tb's, can really lie inside a wide gap, and make the real one narrower still."], "caution": "The crystal's structure or ground state is in some doubt; see the notes after the results.", "structure": {"cell": {"a": 9.878, "b": 4.067, "c": 6.273}, "sites": [["Ho", "4c", 0.0781, 0.25, 0.2326], ["Se", "4c", 0.3339, 0.25, 0.0343], ["F", "4c", 0.4673, 0.25, 0.5913]], "relaxed_in": "r²SCAN", "starting_structure": "a calculated one from the Materials Project"}, "values": {"filled_shells": {"Ho 5d": {"electrons_per_atom": 1.4, "centre_eV": -3.77, "lower_mark_eV": -10.3, "upper_mark_eV": -0.9}, "Se 4p": {"electrons_per_atom": 4.8, "centre_eV": -1.48, "lower_mark_eV": -2.6, "upper_mark_eV": -0.6}, "F 2p": {"electrons_per_atom": 5.5, "centre_eV": -6.0, "lower_mark_eV": -7.2, "upper_mark_eV": -5.2}}, "shares_within_0.3_eV_of_the_valence_band_top_percent": {"Se 4p": 85, "Ho 5d": 11, "F 2p": 2, "the rest": 1}, "shares_within_0.3_eV_of_the_conduction_band_bottom_percent": {"Ho 5d": 87, "Se 4p": 4, "F 2p": 3, "the rest": 6}, "shares_of_the_highest_filled_state_percent": {"Se 4p": 86, "Ho 5d": 11, "F 2p": 2, "the rest": 1}, "shares_of_the_lowest_empty_state_percent": {"Ho 5d": 91, "F 2p": 1, "Se 4p": 1, "the rest": 6}}, "ground_state": {"method": "r²SCAN", "program": "our DFT code", "energy_above_hull_meV_per_atom": 0, "magnetic_order_without_4f_moments": "none"}, "notes_on_the_results": {"notes": ["The remaining notes are on the crystal's structure and ground state.", "Learned potentials relaxed some other structures of this formula and put them higher, and DFT didn't calculate them, so one may still be lower."]}, "run_times": {"this_property": ["Our DFT code, r²SCAN single point with density of states (12 atoms, 72 k-points, 756-point k-mesh for the density of states): 28 s on 16 vCPUs (AMD EPYC)."]}}